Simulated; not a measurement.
{"formula": "Pd6Cu5Ge", "space_group": "Cmmm", "property": "electric field gradients and quadrupole couplings", "method": {"name": "r²SCAN", "program": "our DFT code", "known_error": "In our tests on 74 crystals, 83 quadrupole couplings of various elements lay typically 10% from the measured ones, and within 25% four times in five, though small ones can be far off."}, "notes": ["The gradients are for atoms at rest. Vzz is the tensor's principal value of largest size. A coupling is the size of eQVzz/h, for the isotope's tabulated quadrupole moment Q (Stone, IAEA, INDC(NDS)-0833, 2021). A site's number counts its element's sites in the structure's order."], "caution": "Some of these results are doubtful; see the notes after them.", "values": {"sites": {"Pd1": {"Vzz_1e21_V_per_m2": -3.6, "asymmetry": 0.63, "isotope": "105Pd", "quadrupole_coupling_size_MHz": 57.5, "highest_NQR_line_MHz": 16.2}, "Pd2": {"Vzz_1e21_V_per_m2": 3.51, "asymmetry": 0.09, "isotope": "105Pd", "quadrupole_coupling_size_MHz": 56.0, "highest_NQR_line_MHz": 16.8}, "Cu1": {"Vzz_1e21_V_per_m2": 1.71, "asymmetry": 0.69, "Vzz_axis": "along c", "isotope": "63Cu", "quadrupole_coupling_size_MHz": 9.11, "highest_NQR_line_MHz": 4.9}, "Cu2": {"Vzz_1e21_V_per_m2": 0.43, "asymmetry": 0.79, "Vzz_axis": "along b", "isotope": "63Cu", "quadrupole_coupling_size_MHz": 2.3, "highest_NQR_line_MHz": 1.26}, "Cu3": {"Vzz_1e21_V_per_m2": -0.84, "asymmetry": 0.61, "Vzz_axis": "along c", "isotope": "63Cu", "quadrupole_coupling_size_MHz": 4.47, "highest_NQR_line_MHz": 2.37}, "Ge": {"Vzz_1e21_V_per_m2": -1.19, "asymmetry": 0.31, "isotope": "73Ge", "quadrupole_coupling_size_MHz": 5.66, "highest_NQR_line_MHz": 0.936}}}, "structure": {"cell": {"a": 4.243, "b": 12.709, "c": 5.953}, "sites": [["Pd", "4k", 0, 0, 0.2561], ["Pd", "8n", 0, 0.3373, 0.2511], ["Cu", "2b", 0.5, 0, 0], ["Cu", "4i", 0, 0.1688, 0], ["Cu", "4j", 0, 0.1736, 0.5], ["Ge", "2c", 0.5, 0, 0.5]], "relaxed_in": "r²SCAN", "starting_structure": "a calculated one from the Open Quantum Materials Database"}, "ground_state": {"method": "r²SCAN", "program": "our DFT code", "energy_above_hull_meV_per_atom": 0, "magnetic_order": "none"}, "notes_on_the_results": {"notes": ["At Cu2, a coarser mesh of k-points changes the gradient by 17%.", "At Cu3, a coarser mesh of k-points changes the gradient by 8%.", "By Löwdin's projections, Cu1's d orbitals hold 9.79 electrons, and dxy + dx²−y² − (dxz + dyz)/2 − dz² is +0.02, with z along the axis of Vzz; Cu2's d orbitals hold 9.79 electrons, and dxy + dx²−y² − (dxz + dyz)/2 − dz² is 0.00, with z along the axis of Vzz; Cu3's d orbitals hold 9.79 electrons, and dxy + dx²−y² − (dxz + dyz)/2 − dz² is −0.01, with z along the axis of Vzz. These counts move charge from anions to cations, so they compare only between sites with like neighbours, and to about 0.03 electron. A positive imbalance makes Vzz more positive, but uneven p orbitals, which aren't counted, often outweigh it.", "The gradient at Pd1 and Pd2 is what is left of large parts that cancel. In our repeats of gradients over 0.3 × 10²¹ V/m² that passed our other checks, our DFT code's and VASP's sizes differed by over a quarter at 3 of 36 sites of Pd and 12 of 55 of Pt.", "At Pd1, Pd2 and Ge, a coarser mesh of k-points may change the gradient by up to a quarter, or by 0.04 × 10²¹ V/m² where it is small."]}, "run_times": {"this_property": ["Our DFT code, r²SCAN single point with electric field gradients (12 atoms, 1,152 k-points): 26 s on 16 vCPUs (AMD EPYC).", "Our DFT code, r²SCAN single point with electric field gradients (12 atoms, 540 k-points): 54 s on 4 vCPUs (AMD EPYC).", "Our DFT code, r²SCAN single point (12 atoms, 540 k-points): 76 s on 4 vCPUs (AMD EPYC).", "Together these used 16 vCPU-minutes."]}}